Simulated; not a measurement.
{"formula": "NaCrSi2O6", "space_group": "C2/c", "property": "band gap", "method": {"name": "HSE06, without phonons or spin–orbit coupling", "program": "dft", "known_error": "In our tests on 44 magnetic insulators of 3d metals, HSE06 missed the measured gap, mostly an edge of absorption, by 0.7 eV on average, and was usually too wide."}, "notes": ["The least direct gap is taken within one spin.", "HSE06's band edges were sought on its k-mesh, at points where the ground state's bands lie at or near their edges, and where its own levels pointed to a narrower gap. So a place that symmetry doesn't fix is usually taken from those bands, and is only rough.", "Excitations within a partly filled d shell can absorb light far below this gap.", "Coordinates of k are in the reciprocal axes of the conventional cell.", "The remaining notes are on the crystal's structure and ground state.", "r²SCAN+U can choose the wrong magnetic order, or give one to a crystal that really has none."], "caution": "The crystal's structure or ground state is in some doubt; see the notes after the results.", "structure": {"cell": {"a": 9.593, "b": 8.714, "c": 5.28, "beta": 107.68}, "sites": [["Na", "4e", 0, 0.2006, 0.25], ["Cr", "4e", 0, 0.5924, 0.25], ["Si", "8f", 0.2072, 0.0916, 0.7648], ["O", "8f", 0.114, 0.4201, 0.1375], ["O", "8f", 0.1393, 0.2589, 0.6944], ["O", "8f", 0.1467, 0.0097, 0.9899]], "relaxed_in": "r²SCAN+U (U = 1 eV on Cr)", "starting_structure": "a measured one from the Crystallography Open Database"}, "values": {"band_gap_eV": 4.83, "gap_type": "indirect", "valence_top_at": "zone-boundary point k = (0.5, 0.5, 0)", "conduction_bottom_at": "near k = (0.05, 0, −0.45)", "least_direct_gap_eV": 4.98, "least_direct_gap_at": "zone-boundary point k = (0.5, 0.5, 0)", "sizes_of_the_largest_moments_within_atomic_spheres_μB": {"Cr": 2.44}}, "measured": ["Measured: ordered moment 2.3 μB (for Cr)."], "ground_state": {"method": "r²SCAN+U", "program": "dft", "energy_above_hull_meV_per_atom": 0, "band_gap_eV": 3.28, "magnetic_order": "ferromagnetic", "kind_of_order_is_decided_in_this_method": false}, "notes_on_the_results": {"notes": ["Both edges belong to the majority spin.", "The remaining notes are on the crystal's structure and ground state.", "The magnetic order is undecided, since the lowest states are too close to rank with confidence.", "The gap depends on the order: in r²SCAN+U and on the same k-points, another state, with opposed spins and no net moment, has a gap that is 0.12 eV wider."]}, "run_times": {"this_property": ["HSE06 single point with band energies (20 atoms, 30 k-points, bands at 6 k-points, spin-polarised): 35 s on 16 vCPUs (AMD EPYC)."]}}